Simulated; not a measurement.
{"formula": "TaS2", "space_group": "P6_3/mmc", "property": "phonon-limited electrical resistivity", "method": {"name": "An attempt at harmonic phonons and their coupling to each spin's electrons by linear response in PBEsol, without spin–orbit coupling", "program": "dft", "known_error": "It leaves out magnons and disorder of the spins, and in our tests it gave 0.24 to 0.79 times the measured resistivities of seven magnets that are ordered at 300 K, and Fe's current a polarisation of 21%, against 77% measured in a film (arXiv:2412.20531)."}, "notes": ["It's in PBEsol since we don't run r²SCAN's linear response on magnets.", "The remaining notes are on the crystal's structure and ground state.", "The magnetic orders were compared without spin–orbit coupling, which is strong on Ta, and can change which is lowest."], "caution": "The crystal's structure or ground state is in some doubt; see the notes after the results.", "values": {"resistivity_300K_microohm_cm": null}, "structure": {"cell": {"a": 3.326, "c": 13.351}, "sites": [["Ta", "2c", "1/3", "2/3", 0.25], ["S", "4e", 0, 0, 0.1334]], "relaxed_in": "r²SCAN+rVV10", "starting_structure": "a calculated one from the Materials Project"}, "ground_state": {"method": "r²SCAN+rVV10", "program": "dft", "energy_above_hull_meV_per_atom": 26, "magnetic_order": "ferromagnetic", "kind_of_order_is_decided_in_this_method": false}, "notes_on_the_results": {"notes": ["No value is given. PBEsol loses its moments, so the response would be of another state than the ground state's. Either state may be the real one.", "The remaining notes are on the crystal's structure and ground state.", "The crystal's relaxation moved far from the starting structure.", "The crystal lies 26 meV per atom above another structure of this formula, a measured one (COD 9007815) in space group P6_3/mmc too but with its atoms arranged differently.", "The magnetic order is undecided, since the lowest states are too close to rank with confidence. DFT often gives a metal weak moments that the real one lacks, so this one's may not be real.", "Spin–orbit coupling takes the ground state's largest spin moment from 0.31 to 0.18 μB."]}, "run_times": {"this_property": ["PBEsol single point (6 atoms, 98 k-points, spin-polarised): 5 s on 4 vCPUs (Intel Xeon).", "PBEsol relaxation, 2 runs (6 atoms): 14 s (363 k-points, 8 steps) and 23 s (900 k-points, 7 steps) on 4 vCPUs (Intel Xeon).", "PBEsol relaxation (6 atoms, 900 k-points, spin-polarised, 2 steps): 8 s on 16 vCPUs (Intel Xeon).", "Together these used 4.9 vCPU-minutes."]}}